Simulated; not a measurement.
{"formula": "La2Fe2Si2N", "space_group": "C2/m", "property": "altermagnetism and spin splitting", "method": {"name": "r²SCAN", "program": "dft", "known_error": "Its classing of a given order agreed with a second analysis for all 137 antiferromagnets in our tests, so it is as sure as the calculated order and structure."}, "notes": ["In the calculated order, spins are opposed in half of the Fe–Fe pairs at 3.02 Å and in all at 3.65 Å. The real crystal's pattern can be another.", "The remaining notes are on the crystal's structure and ground state.", "r²SCAN can give a metal moments that are too large, or that the real one lacks, and can choose the wrong order."], "caution": "The crystal's structure or ground state is in some doubt; see the notes after the results.", "values": {"is_altermagnet": false, "largest_spin_moment_within_a_sphere_μB": 2.03}, "structure": {"cell": {"a": 11.2, "b": 3.996, "c": 7.112, "beta": 126.93}, "sites": [["La", "4i", 0.4461, 0, 0.7051], ["Fe", "4i", 0.1885, 0, 0.0807], ["Si", "4i", 0.1819, 0, 0.7401], ["N", "2a", 0, 0, 0]], "relaxed_in": "r²SCAN", "starting_structure": "a calculated one, made by putting other elements into a structure from the Materials Project or the Crystallography Open Database and relaxing it with the learned potential PET-OMat"}, "ground_state": {"method": "r²SCAN", "program": "dft", "energy_above_hull_meV_per_atom": 73, "magnetic_order": "antiferromagnetic"}, "notes_on_the_results": {"notes": ["It isn't an altermagnet, since a translation takes one spin's atoms to the other's, which makes the two spins' bands the same at every k-point. None of the orders that were searched is one.", "The remaining notes are on the crystal's structure and ground state.", "In its magnetic order, a distortion strains the crystal by up to 0.3% and shifts atoms by up to 0.03 Å, which is averaged out in the structure that is given."]}}